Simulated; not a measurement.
{"formula": "CrRhCl6", "space_group": "C2", "property": "magnetic ground state among collinear orders", "method": {"name": "r²SCAN+U+rVV10 (U = 1 eV on Cr)", "program": "dft", "known_error": "On oxides and halides with a U in our tests, it told rightly whether a magnet has a net moment or is an antiferromagnet in 158 of 184, missed measured ordered moments by 0.3 μB on average, and gave an order to 10 of 11 that really have none. Its competing phases and elements may have used any of our builds. Put on one zero, their energies agreed within 0.13 meV per atom in nine of ten, but about one magnetic run in fifty ended in another state."}, "notes": ["The moments are spins alone, and a site's is that within a sphere whose radius is about 0.4 of its atom's shortest bond.", "In our tests on five chlorides and bromides, the gap in r²SCAN with a U was up to 1.5 eV too narrow."], "caution": "Some of these results are doubtful; see the notes after them.", "values": {"magnetic_order": "ferromagnetic", "kind_of_order_is_decided_in_this_method": false, "net_moment_μB_per_formula_unit": 3.0, "magnetisation_T": 0.2, "site_moments_μB": {"Cr": 2.73}, "list_of_orders": [{"order": "parallel spins", "energy_meV_per_magnetic_atom": 0}, {"order": "spins opposed in none of the Cr–Cr pairs at 5.95 Å, all at 6.05 Å and all at 7.02 Å", "energy_meV_per_magnetic_atom": 0.1}, {"order": "spins opposed in 2/3 of the Cr–Cr pairs at 5.95 Å, none at 6.05 Å and all at 7.02 Å", "energy_meV_per_magnetic_atom": 0.6}, {"order": "spins opposed in 2/3 of the Cr–Cr pairs at 5.95 Å, all at 6.05 Å and all at 7.02 Å", "energy_meV_per_magnetic_atom": 0.6}]}, "structure": {"cell": {"a": 5.947, "b": 10.295, "c": 6.054, "beta": 108.37}, "sites": [["Cr", "2a", 0, 0, 0], ["Rh", "2a", 0, 0.3332, 0], ["Cl", "4c", 0.2236, 0.167, 0.2335], ["Cl", "4c", 0.2516, 0.9914, 0.7685], ["Cl", "4c", 0.2503, 0.3414, 0.7686]], "relaxed_in": "r²SCAN+U+rVV10 (U = 1 eV on Cr)", "starting_structure": "a calculated one from the Open Quantum Materials Database"}, "ground_state": {"method": "r²SCAN+U+rVV10", "program": "dft", "energy_above_hull_meV_per_atom": 4}, "notes_on_the_results": {"notes": ["By their coarse meshes of k-points, the list's energies can be several meV off.", "The lowest orders that were compared lie within 1 meV per magnetic atom of each other, so in this method the crystal would order only below about 10 K, if at all, unless other pairs of spins couple more strongly.", "The magnetic order is undecided, since the lowest states are too close to rank with confidence. One of them has opposed spins and no net moment, and the values are for another.", "This is the lowest state found from seven collinear starts. The list's distances and energies, per Cr, are from rougher runs with fewer k-points, on the structure relaxed from parallel spins. With the full k-points, and relaxed only where that promised a gain, the best other state lies 0.2 meV per Cr higher. The list leaves out further states, from +0.9 up."]}}